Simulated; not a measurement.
{"fragment": "SiHBr3", "formula": "SiHBr3", "face": "Mo(110)", "about": "Part of a network of reactions for the thermal atomic layer deposition of Mo on itself. The slab was cut from the crystal at rev-vdW-DF2's lattice (a = 3.149 Å), and is 6.7 Å thick, with its lowest 50% of atoms held. In rev-vdW-DF2's tests of this slab with Cl, CO and an adatom, a finer k-mesh than the energies' moved an energy of adsorption by up to 0.03 eV (1.5%), a wider cell (where the site was the same) by 0.02 eV (0.8%), and more held layers by 0.02 eV (0.9%), where the percentages are of those energies' mean size. ", "method": "Plane-wave PAW DFT. rev-vdW-DF2 made the structures and vibrations, from starts that learned potentials proposed, and r²SCAN+rVV10, optB88-vdW and RPBE are single points on those structures. optB88-vdW is close kin to rev-vdW-DF2, so their agreement shows little, and RPBE has no dispersion, so it binds large fragments too weakly. A star marks what is adsorbed. Each fragment is alone in its cell on a clean face, where a film that grows is crowded and rough. Energies are electronic, with no zero-point energy unless they say so. The slab is Mo64, with its lowest 32 atoms held, in a cell of 1.12 nm² by 25 Å, with a dipole correction. Its k-mesh is 2×2 shifted for structures and 3×3 for energies, which are extrapolated from a Gaussian smearing of 0.2 eV. Each energy had a search for lower electronic states. rev-vdW-DF2's also tested for a magnet, and the other methods have spin only where it found one. Free molecules and solids were relaxed in rev-vdW-DF2 too, in cells and meshes of their own, and each method has one cutoff for them and the slab. Atoms count as bonded within 1.22 times the sum of their covalent radii plus 0.1 Å, and hollows of different stacking aren't told apart. Wavenumbers are with the slab held still, so by the reduced mass the stretch of a bond to one of its atoms is too low, by up to about half where that atom is much the lighter.", "search": "The learned potential PET-MAD relaxed 112 starts, which were made by bringing the free molecule down onto the face, so a form that lies behind a barrier isn't among them. It then tried 64 changes to the lowest. Another learned potential relaxed 144 more starts. DFT relaxed 4 of the proposed structures.", "known_errors": ["Against 9 binding energies of H, O and small molecules on Ru, Rh and Ir, derived from measurements, the mean absolute error was 0.33 eV (29% of the mean size) in rev-vdW-DF2, 0.49 (43%) in r²SCAN+rVV10, 0.33 (29%) in optB88-vdW and 0.29 (25%) in RPBE. In rev-vdW-DF2, all of them were too strong. RPBE's error is mostly that of NH₃ and two alkanes, which it binds too weakly or not at all. In rev-vdW-DF2, 7 differences between them of over 0.2 eV (0.61 on average) were 25% off, and 100% had the right sign. So rev-vdW-DF2 missed our pass mark (0.2 eV and 25%, with differences under 50% off and 85% right in sign). Trends between faces are barely tested. No measured case had a halogen, a precursor or a large ligand, or was on Mo or a compound.", "A random 75 early fragments were searched again, about three times as hard and from another seed. In rev-vdW-DF2 that found a state over 0.1 eV lower (3% of a mean formation energy) in 6 of them, by at most 0.8 eV. The larger ones among them had had about 50 to 65 starts on PET-MAD, where later ones have 112."], "first_starts_that_became_something_else_on_PET-MAD": {"SiBr* + 2 Br* + H*": 61, "3 Br* + H* + Si*": 5, "SiH* + 3 Br*": 4, "SiHBr* + 2 Br*": 3}, "adsorption_energy_eV": {"reaction": "SiHBr3(g) → SiHBr3*", "rev-vdW-DF2": -1.02, "r²SCAN+rVV10": -1.08, "optB88-vdW": -1.04, "RPBE": 0.32, "range": "1.40 eV, 162% of their mean size (0.06 eV without RPBE)", "signs": "differ, but only by RPBE's"}, "formation_energy_eV": {"reaction": "3 HBr(g) + SiH4(g) → SiHBr3* + 3 H2(g)", "rev-vdW-DF2": -3.31, "r²SCAN+rVV10": -3.48, "optB88-vdW": -3.4, "RPBE": -1.73, "range": "1.75 eV, 59% of their mean size (0.17 eV without RPBE)", "signs": "agree"}, "desorption": {"about": "Whole, by detailed balance with an ideal gas, assuming that every collision sticks with no barrier, on 15 sites a nm². It may react sooner. The adsorbate's atoms vibrate harmonically on a rigid slab, with imaginary modes and those under 50 cm⁻¹ raised to that, which understates the entropy of what is loosely bound.", "°C": [200, 300, 400], "rev-vdW-DF2_zero_point_change_on_adsorbing_eV": -0.03, "free_energy_of_adsorption_at_10_Pa_eV": {"rev-vdW-DF2": [0.23, 0.48, 0.72], "r²SCAN+rVV10": [0.17, 0.42, 0.66], "optB88-vdW": [0.2, 0.45, 0.7]}, "log10_rate_constant_per_s": {"rev-vdW-DF2": [6.1, 7.8, 9.0], "r²SCAN+rVV10": [5.5, 7.3, 8.6], "optB88-vdW": [5.8, 7.6, 8.8], "range": [0.6, 0.5, 0.4]}, "unbound_at_this_structure_or_too_weakly_bound_for_a_rate_in": ["RPBE"]}, "in_rev-vdW-DF2": {"bonded": "Br to 1 Mo (×3)", "bonds_to_the_slab_Å": {"Br1–Mo(s)": [2.78], "Br4–Mo(s)": [2.76], "Br5–Mo(s)": [2.76]}, "own_bonds_Å": {"Br1–Si2": 2.3, "Si2–H3": 1.5, "Si2–Br4": 2.28, "Si2–Br5": 2.28}, "bader_charge_e": -0.26, "bader_charges_e": {"Br1": -0.62, "Si2": 2.21, "H3": -0.6, "Br4": -0.62, "Br5": -0.62}, "work_function_eV": {"clean": 4.84, "with_it": 3.89}, "d_band_centre_of_the_bonded_atoms_when_clean_eV": -0.21, "largest_move_of_a_slab_atom_Å": 0.07, "wavenumbers_cm-1": "25 27 38 66 76 79 91 97 128 220 325 352 536 571 2094", "structure_Å": "Br1 0.00 0.00 2.74; Si2 -1.73 1.22 3.62; H3 -1.75 1.24 5.12; Br4 -3.66 0.33 2.80; Br5 -1.53 3.34 2.80; Mo(s) -0.55 0.39 0.04; Mo(s) -3.30 0.37 0.06; Mo(s) -1.45 2.99 0.06"}, "doubts": ["Some of these results are doubtful; see the notes after them."], "notes_on_the_results": {"doubts": ["In DFT 1 of its 4 starts didn't stay whole, and the lowest of those became SiHBr* + 2 Br*, so this minimum may be a high and short-lived one, whose energy is no guide to how strongly the face binds it."]}, "run_times": ["a search for a fragment's poses with the learned potential PET-MAD (69 atoms): 438 s on 16 vCPUs (AMD EPYC).", "relaxations with a learned potential, and not DFT (69 atoms): 34 s on one shared H100.", "rev-vdW-DF2 relaxation of a slab, 5 runs (64 to 69 atoms): 29 to 270 s each on 16 vCPUs (AMD EPYC, Intel Xeon).", "rev-vdW-DF2 single point on a slab, with a search for lower electronic states, 3 runs (64 to 69 atoms): 20 to 281 s each on 16 vCPUs (AMD EPYC).", "r²SCAN+rVV10 single point on a slab, with a search for lower electronic states, 2 runs (64 to 69 atoms): 142 to 166 s each on 16 vCPUs (AMD EPYC).", "optB88-vdW single point on a slab, with a search for lower electronic states, 2 runs (64 to 69 atoms): 41 to 59 s each on 16 vCPUs (AMD EPYC).", "RPBE single point on a slab, with a search for lower electronic states, 2 runs (64 to 69 atoms): 39 to 45 s each on 16 vCPUs (AMD EPYC).", "rev-vdW-DF2 force constants of an adsorbate by finite differences in the DFT code (69 atoms): 651 s on 16 vCPUs (AMD EPYC)."]}